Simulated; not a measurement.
{"formula": "NbMnGa2", "space_group": "P4/mmm", "property": "electric field gradients and quadrupole couplings", "method": {"name": "r²SCAN", "program": "dft", "known_error": "In our tests on 74 crystals, none a known magnet or with a U, 83 quadrupole couplings lay typically 10% from the measured ones, but small ones can be far off, and in four salts with nearly degenerate d orbitals Fe's Mössbauer splittings were mostly 1.6 to 3 times too large."}, "notes": ["The gradients are for atoms at rest. Vzz is the tensor's principal value of largest size. A coupling is the size of eQVzz/h, for the isotope's tabulated quadrupole moment Q (Stone, IAEA, INDC(NDS)-0833, 2021).", "The gradients are those of the magnetic state, whose order, uneven filling of the orbitals or slight distortion can give a site a gradient or an asymmetry that the structure's symmetry forbids. Where it makes a site's atoms differ, the largest is given. An NQR line leaves out the hyperfine field of that order, which would split it.", "The remaining notes are on the crystal's structure and ground state.", "r²SCAN can give a metal moments that are too large, or that the real one lacks, and can choose the wrong order."], "caution": "Some of these results are doubtful; see the notes after them.", "values": {"sites": {"Nb": {"Vzz_1e21_V_per_m2": 4.15, "asymmetry": 0.0, "isotope": "93Nb", "quadrupole_coupling_size_MHz": 32.1, "highest_NQR_line_MHz": 5.35}, "Mn": {"Vzz_1e21_V_per_m2": 5.33, "asymmetry": 0.0, "isotope": "55Mn", "quadrupole_coupling_size_MHz": 42.5, "highest_NQR_line_MHz": 12.8}, "Ga": {"Vzz_1e21_V_per_m2": -7.67, "asymmetry": 0.81, "Vzz_axis": "along c", "isotope": "69Ga", "quadrupole_coupling_size_MHz": 31.7, "highest_NQR_line_MHz": 17.5}}}, "structure": {"cell": {"a": 3.971, "c": 3.898}, "sites": [["Nb", "1a", 0, 0, 0], ["Mn", "1c", 0.5, 0.5, 0], ["Ga", "2e", 0, 0.5, 0.5]], "relaxed_in": "r²SCAN", "starting_structure": "a calculated one from the Alexandria database"}, "ground_state": {"method": "r²SCAN", "program": "dft", "energy_above_hull_meV_per_atom": 11, "magnetic_order": "antiferromagnetic"}, "notes_on_the_results": {"notes": ["By Löwdin's projections, Ga's p orbital along the axis of Vzz holds 0.95 electrons, and the two across it 0.73 each on average. These counts move charge from anions to cations, so they compare only between sites with like neighbours, and to about 0.03 electron. In our tests such counts followed large changes of a gradient, but not always those of about 10%.", "At Nb and Mn, a coarser mesh of k-points may change the gradient by up to a quarter, or by 0.04 × 10²¹ V/m² where it is small.", "Where the asymmetry is near 1, Vzz's sign and axis say little."]}, "run_times": {"this_property": ["r²SCAN single point with electric field gradients, 2 runs (8 atoms, spin-polarised): 23 s (1,536 k-points) and 42 s (15×15×15 k-mesh) on 16 vCPUs.", "r²SCAN single point (8 atoms, 12×12×12 k-mesh, spin-polarised): 29 s on 16 vCPUs (AMD EPYC).", "Together these used 25 vCPU-minutes."]}}